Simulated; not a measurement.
{"formula": "Li2PaTe3", "space_group": "C2/m", "property": "electric field gradients and quadrupole couplings", "method": {"name": "r²SCAN+rVV10", "program": "dft", "known_error": "In our tests on 74 crystals, none a known magnet or with a U, 83 quadrupole couplings lay typically 10% from the measured ones, but small ones can be far off, and in four salts with nearly degenerate d orbitals Fe's Mössbauer splittings were mostly 1.6 to 3 times too large."}, "notes": ["The gradients are for atoms at rest. Vzz is the tensor's principal value of largest size. A coupling is the size of eQVzz/h, for the isotope's tabulated quadrupole moment Q (Stone, IAEA, INDC(NDS)-0833, 2021). A site's number counts its element's sites in the structure's order.", "Spin–orbit coupling is left out, which can move the gradients at and beside Pa and Te. In our tests it moved some heavy elements' by next to nothing, and Bi's in Bi₂Se₃ by over half.", "The gradients are those of the magnetic state, whose order, uneven filling of the orbitals or slight distortion can give a site a gradient or an asymmetry that the structure's symmetry forbids. Where it makes a site's atoms differ, the largest is given. An NQR line leaves out the hyperfine field of that order, which would split it.", "The remaining notes are on the crystal's structure and ground state.", "Few compounds of Pa have been made, so a missing competing phase is likelier than usual.", "A partly filled 5f shell has several states in r²SCAN, and a calculation can end in one that is up to 0.1 eV per atom above the lowest, with another gap and another ranking of the magnetic orders.", "With moments on an open 5f shell, the gap in r²SCAN+rVV10 was typically one to two thirds of HSE06's in our tests, both without spin–orbit coupling, which may narrow them.", "With spin–orbit coupling a gap in r²SCAN+rVV10 is usually too narrow, so it needn't be nearer the real one than the gap without.", "r²SCAN+rVV10 can choose the wrong magnetic order, or give one to a crystal that really has none."], "caution": "Some of these results are doubtful; see the notes after them.", "values": {"sites": {"Li1": {"Vzz_1e21_V_per_m2": -0.034, "asymmetry": 0.11, "Vzz_axis": "towards a neighbouring Te", "isotope": "7Li", "quadrupole_coupling_size_MHz": 0.033, "highest_NQR_line_MHz": 0.017}, "Li2": {"Vzz_1e21_V_per_m2": 0.008, "asymmetry": 0.4, "Vzz_axis": "along c", "isotope": "7Li", "quadrupole_coupling_size_MHz": 0.0075, "highest_NQR_line_MHz": 0.0038}, "Li3": {"Vzz_1e21_V_per_m2": 0.015, "asymmetry": 0.36, "Vzz_axis": "towards a neighbouring Te", "isotope": "7Li", "quadrupole_coupling_size_MHz": 0.015, "highest_NQR_line_MHz": 0.008}, "Pa": {"Vzz_1e21_V_per_m2": null}, "Te1": {"Vzz_1e21_V_per_m2": -2.16, "asymmetry": 0.88}, "Te2": {"Vzz_1e21_V_per_m2": 2.15, "asymmetry": 0.71}}}, "structure": {"cell": {"a": 7.544, "b": 13.073, "c": 7.406, "beta": 109.89}, "sites": [["Li", "2a", 0, 0, 0], ["Li", "2d", 0, 0.5, 0.5], ["Li", "4g", 0, 0.3274, 0], ["Pa", "4h", 0, 0.1661, 0.5], ["Te", "4i", 0.251, 0, 0.7583], ["Te", "8j", 0.2492, 0.1668, 0.2464]], "relaxed_in": "r²SCAN+rVV10", "starting_structure": "a calculated one from the Alexandria database"}, "ground_state": {"method": "r²SCAN+rVV10", "program": "dft", "energy_above_hull_meV_per_atom": 6, "magnetic_order": "antiferromagnetic"}, "notes_on_the_results": {"notes": ["In 10²¹ V/m², Vzz comes out as +1.74 (asymmetry 0.27) at Pa. That isn't given as a value, since the f shell may be partly filled, and this calculation can't be relied on for which of its orbitals are filled.", "Where the asymmetry is near 1, Vzz's sign and axis say little.", "The remaining notes are on the crystal's structure and ground state.", "The ground state's moments on protactinium are the spins alone, without the orbital moments that spin–orbit coupling brings. The real moments on protactinium, and their order, may be quite different, or they may vanish.", "The ground state's band edges weren't searched for again with spin–orbit coupling, so its gap with that may be too wide."]}, "run_times": {"this_property": ["r²SCAN+rVV10 single point with electric field gradients (24 atoms, 60 k-points, spin-polarised): 4.0 min on 16 vCPUs (Intel Xeon)."]}}